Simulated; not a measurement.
{"formula": "CuZn", "space_group": "Pm-3m", "property": "relaxed structure and ground state", "method": {"name": "vdW-DF-cx", "program": "VASP 6.6.1", "in_general": "The crystal is relaxed with density functional theory in VASP, a plane-wave PAW code, using vdW-DF-cx, a nonlocal van der Waals functional, with spin. DFT starts from a learned potential's guess (PET-MAD or PET-OMat) where that lies near the starting structure, and from the starting structure too where the guess goes far. A few collinear magnetic orders are tried wherever a moment survives, and the relaxation keeps the starting symmetry unless such an order lowers it. All this is at 0 K, for perfectly ordered crystals, without zero-point energy, spin–orbit coupling or a Hubbard U. VASP gives the energies, forces and stresses, and our own optimiser moves the atoms and the cell, with the stress corrected for the finite cutoff."}, "values": {"volume_Å3_per_atom": 12.45, "density_g_per_cm3": 8.6, "formation_energy_eV_per_atom": -0.1, "band_gap_eV": 0.0, "magnetic_order": "none"}, "structure": {"cell": {"a": 2.92}, "sites": [["Cu", "1a", 0, 0, 0], ["Zn", "1b", 0.5, 0.5, 0.5]], "relaxed_in": "vdW-DF-cx", "starting_structure": "a measured one from the Crystallography Open Database", "before_relaxation": {"space_group": "Pm-3m", "cell": {"a": 2.945}, "sites": [["Cu", "1a", 0, 0, 0], ["Zn", "1b", 0.5, 0.5, 0.5]]}}, "measured": ["Measured at an unlisted temperature: a = 2.945 Å (Wyckoff, Crystal Structures, volume 1, 1963; COD 9008814). The relaxed volume is 2.5% smaller."], "notes_on_the_results": {"notes": ["Relaxed CuZn: space group Pm-3m, 2 atoms in the primitive cell, 12.45 Å³ per atom, 8.60 g/cm³", "Neighbours: Cu has 8 Zn at 2.53 Å and 6 Cu at 2.92 Å. Zn has 8 Cu at 2.53 Å and 6 Zn at 2.92 Å.", "Formation energy: −0.100 eV per atom, from fcc Cu (space group Fm-3m) and hcp Zn (space group P6_3/mmc).", "Magnetism: no moments. No lower state came from starting with parallel spins.", "Band gap (vdW-DF-cx): none, so it is a metal. The density of states at the Fermi level, averaged over about 0.1 eV, is 0.24 per eV per atom."]}, "run_times": {"this_calculation": ["VASP, vdW-DF-cx single point, 3 runs (2 atoms, light settings): from 10 s (256 k-points, spin-polarised) to 12 s (1,458 k-points, spin-polarised) on 16 vCPUs, summing to 32 s.", "The learned potential PET-OMat, finite-difference Hessian to precondition DFT's relaxation, 2 runs (2 atoms): 9 to 12 s each on 4 vCPUs (Intel Xeon).", "VASP, vdW-DF-cx relaxation, 2 runs (2 atoms, 3 steps): 31 s (2,048 k-points) and 39 s (4,394 k-points) on 16 vCPUs (AMD EPYC).", "VASP, vdW-DF-cx single point with band energies (2 atoms, 2,048 k-points, bands at 176 k-points): 20 s on 16 vCPUs (AMD EPYC).", "Together these used 34 vCPU-minutes."]}}